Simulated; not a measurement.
{"formula": "MgHgSe2", "space_group": "P3m1", "property": "band gap under pressure", "method": {"name": "r²SCAN+rVV10, from cells of slightly less and more volume with the shape and atoms relaxed, at 0 K", "program": "dft", "known_error": "In our tests of r²SCAN on nine mostly stiff crystals without moments, the gap's dE/d ln V was on average 1.0 eV from the measured one and its dE/dP 7 meV per GPa, though a soft crystal's error per GPa can be many times that."}, "notes": ["The slopes leave out spin–orbit coupling, which can change them.", "The remaining notes are on the crystal's structure and ground state.", "Without spin–orbit coupling, a narrow gap in r²SCAN+rVV10 of a compound of Sb, Te, Hg or Tl can be too wide as well as too narrow."], "structure": {"cell": {"a": 4.279, "c": 6.94}, "sites": [["Mg", "1a", 0, 0, 0], ["Hg", "1b", "1/3", "2/3", 0.4892], ["Se", "1a", 0, 0, 0.6283], ["Se", "1b", "1/3", "2/3", 0.106]], "relaxed_in": "r²SCAN+rVV10", "starting_structure": "a calculated one from the Open Quantum Materials Database"}, "values": {"gap_slope_with_pressure_meV_per_GPa": 44.2, "gap_slope_with_log_volume_eV": -2.27, "least_direct_gap_slope_with_log_volume_eV": -2.27, "hydrostatic_bulk_modulus_GPa": 51.4}, "ground_state": {"method": "r²SCAN+rVV10", "program": "dft", "energy_above_hull_meV_per_atom": 38, "band_gap_eV": 0.67, "band_gap_with_spin_orbit_eV": 0.58, "magnetic_order": "none"}, "notes_on_the_results": {"notes": ["With 2% less and more volume (steps of 0.02 in ln V), and the shape and atoms relaxed, the pressure changes by +1.07 and −0.98 GPa, which is a bulk modulus of 51.4 GPa. Each 1% of volume changes a by 0.34% and c by 0.33%.", "The r²SCAN+rVV10 gap changes by +46 meV when squeezed and by −45 meV when stretched, so dE/d ln V is −2.27 eV and dE/dP is 44.2 meV per GPa.", "The gap stays direct, so the least direct gap has nearly the same slope."]}, "run_times": {"this_property": ["r²SCAN+rVV10 relaxation in a fixed cell, 5 runs (4 atoms, 450 k-points): from 15 s (2 steps) to 25 s (3 steps) on 4 vCPUs (AMD EPYC), summing to 95 s.", "r²SCAN+rVV10 single point with band energies, 3 runs (4 atoms, 243 k-points, bands at 46 k-points): 12 to 13 s each on 4 vCPUs (AMD EPYC), summing to 37 s.", "Together these used 8.8 vCPU-minutes."]}}